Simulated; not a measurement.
{"formula": "Pt2GaGe", "space_group": "Pmmn", "property": "relaxed structure and formation energy", "method": {"name": "r²SCAN", "program": "our DFT code", "known_error": "On alloys and other crystals with few anions or none in our tests, it missed measured formation enthalpies by 0.05 eV per atom and volumes by 1.5% on average. Its competing phases and elements may have used any of our builds. Put on one zero, their energies agreed within 0.13 meV per atom in nine of ten, but about one magnetic run in fifty ended in another state."}, "notes": ["A learned potential took the relaxation's first steps, and DFT finished it. No distortion of lower symmetry was looked for, except any that an order of spins or orbitals brings, so the crystal may be unstable against one.", "The values with spin–orbit coupling rest on a further run, with no atom moved. All the others leave it out. In our tests on six compounds, our DFT code and VASP differed by 0.01 eV per atom on average in the coupling's effect on the formation energy.", "The hull is built from a list of measured and predicted phases of these elements, in the same method. Most of those were relaxed by a learned potential and then loosely by DFT, which in a few left the potential's cell as it was.", "In our tests the cohesive energies of 22 transition metals missed by 0.4 eV per atom on average, and a compound carries its elements' errors in proportion.", "The states at the Fermi level are averaged over about 0.1 eV.", "The formation energy is relative to fcc Pt, α-Ga and diamond Ge."], "values": {"formation_energy_eV_per_atom": -0.58, "energy_above_hull_meV_per_atom": 33, "cohesive_energy_eV_per_atom": 5.1, "band_gap_eV": 0.0, "states_at_fermi_level_per_eV_per_atom": 0.33, "unenhanced_sommerfeld_coefficient_mJ_per_K2_per_mol_of_atoms": 0.77, "density_g_per_cm3": 13.0, "volume_Å3_per_atom": 17.0, "magnetic_order": "none", "formation_energy_with_spin_orbit_eV_per_atom": -0.549, "band_gap_with_spin_orbit_eV": 0.0, "states_at_fermi_level_with_spin_orbit_per_eV_per_atom": 0.33, "dimensions_of_bonding": 3, "is_polar": false, "nearest_neighbours_Å": {"Pt–Ge": 2.55, "Pt–Ga": 2.6}, "neighbours": {"Pt": "3 Ge (2 at 2.55 and 1 at 2.57 Å), 3 Ga (1 at 2.60 and 2 at 2.61 Å) and 2 Pt at 2.69 and 2.71 Å", "Ga": "6 Pt (2 at 2.60 and 4 at 2.61 Å) [distorted trigonal prism]", "Ge": "6 Pt (4 at 2.55 and 2 at 2.57 Å) [distorted trigonal prism]"}, "shortest_distances_of_other_pairs_Å": {"Ga–Ga": 3.47, "Ga–Ge": 3.48, "Ge–Ge": 3.51}, "lowest_mixture_of_other_formulas": [{"formula": "Pt4Ga3Ge", "space_group": "Pm", "share_of_atoms": 0.667, "formation_energy_eV_per_atom": -0.659, "structure_is_by_analogy": true}, {"formula": "PtGe", "space_group": "Pnma", "share_of_atoms": 0.333, "formation_energy_eV_per_atom": -0.471, "structure_is_from": "the Materials Project"}], "energy_above_that_mixture_meV_per_atom": 16}, "structure": {"origin_choice": 2, "cell": {"a": 3.811, "b": 5.403, "c": 6.605}, "sites": [["Pt", "4e", 0.25, 0.5009, 0.2435], ["Ga", "2a", 0.25, 0.25, 0.5791], ["Ge", "2b", 0.25, 0.75, 0.9118]], "relaxed_in": "r²SCAN", "before_relaxation": {"source": "a calculated one from the Alexandria database", "space_group": "P2_1/m", "cell": {"a": 3.855, "b": 5.442, "c": 6.679, "beta": 90.8}, "sites": [["Pt", "4f", 0.2499, 0.001, 0.2435], ["Ga", "2e", 0.7552, 0.25, 0.4204], ["Ge", "2e", 0.2541, 0.25, 0.912]]}}, "notes_on_the_results": {"notes": ["The crystal's relaxation began in space group P2_1/m with 8 atoms in the primitive cell, and ended within 0.03 Å of the higher symmetry of space group Pmmn.", "The crystal lies 33 meV per atom above another structure of this formula, one built by analogy with a form of Pt₂GeSi, in space group P2_1/m. That structure has a formation energy of −0.612 eV per atom and 16.2 Å³ per atom, and is listed with 8 atoms in its primitive cell. On its own mesh of k-points, that structure's gap is zero in r²SCAN.", "No lower state came from starting with parallel spins."]}, "run_times": {"relaxation_and_ground_state": ["The learned potential PET-MAD, first guess at the structure, which DFT may not use (8 atoms): 10 s on 4 vCPUs (AMD EPYC).", "Our DFT code, r²SCAN single point, 4 runs (8 atoms): from 18 s (240 k-points, light settings) to 31 s (240 k-points, spin-polarised, light settings) on 4 vCPUs (Intel Xeon), summing to 95 s.", "Our DFT code, r²SCAN relaxation, 2 runs (8 atoms, 6 steps): 8 s (280 k-points) and 30 s (640 k-points) on 16 vCPUs.", "Our DFT code, r²SCAN single point with band energies (8 atoms, 300 k-points, bands at 438 k-points): 7 s on 16 vCPUs (AMD EPYC).", "Our DFT code, r²SCAN single point with density of states (8 atoms, 144 k-points, 1,152-point k-mesh for the density of states): 7 s on 16 vCPUs (AMD EPYC).", "Our DFT code, r²SCAN+SOC single point with density of states (8 atoms, 144 k-points, 1,152-point k-mesh for the density of states): 31 s on 16 vCPUs (AMD EPYC).", "Together these used 29 vCPU-minutes."]}}